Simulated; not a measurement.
{"material": "amorphous Hf₄₉La₃₃Mg₁₈ oxide", "family": "amorphous high-κ oxides", "design": {"base": "Hf", "second": "Mg", "second_percent": 18, "third": "La", "third_percent": 33, "fourth": null, "fourth_percent": 0, "nitrogen": 0}, "nominal_atomic_percent": {"Hf": 18.46, "La": 12.43, "Mg": 6.78, "O": 62.34}, "method": "One cell of this glass, which learned potentials quenched from the melt and DFT then relaxed. One cell's values scatter about the glass's. Springs kept the hot anions from pairing. So fast a quench leaves more disorder than a real glass has, and the composition may really crystallise or unmix. VASP then calculated the cells in r²SCAN+rVV10 at one k-point, without spin. A cell counts as relaxed if no force is over 0.15 eV/Å. A learned potential proposes how the ions follow a strain or a field, and directions in which it slides are pinned. That can leave one cell's modulus a fifth too high. The moduli are Voigt's averages, an upper bound. Neighbours are counted within 1.32 times the cation's usual distance to its three nearest anions, and their means are over the cations. The mean bond length averages each kind of bond's median. The formation energy is from the elements' crystals and molecules, whose runs had their own cutoff and k-meshes, with no correction. The electrons' responses are plain r²SCAN's. The spectrum is of independent electrons on a finer mesh, with the empty bands raised by HSE06's shift. Tauc's line is fitted where α is 30,000 to 200,000 per cm, and no gap is given where it ends well below the cells' lowest transitions. The index is at 633 nm, from ε∞ in a finite field, with that spectrum's dispersion.", "check_against_measurements": {"summary": "Against measurements on dense films and bulk glasses of oxides and oxynitrides, this method's mean error, and its root-mean-square error in a change, were: density 1% low and 5% (45 cases); Young's modulus 18% low and 21% (29 cases); index 1% high and 3% (34 cases); dielectric constant κ 3% low and 37% (76 cases); Tauc gap 13% low and 23% (31 cases, and 1 with no value). Over amorphous materials of all sorts, they were 1% high and 2% for 50 bond lengths, and 1% high and 13% for 53 coordination numbers. No formation energy or thermal conductivity was compared.", "properties": {"density": {"bar": "met", "least_change_taken_as_resolved": "12%"}, "Young's modulus": {"bar": "missed, with an error in a change of 21% (23% among films), against a bar of 11% and 64% for predicting no change", "least_change_taken_as_resolved": "26%"}, "refractive index": {"bar": "missed, with an error in a change of 4.1% among films, against a bar of 3.5% and 19% for predicting no change", "least_change_taken_as_resolved": "7%"}, "dielectric constant κ": {"bar": "missed, with an error in a change of 37% (45% among films), against a bar of 15% and 90% for predicting no change", "least_change_taken_as_resolved": "57%"}, "Tauc gap": {"bar": "missed, with an error in a change of 23%, against a bar of 9% and 39% for predicting no change", "least_change_taken_as_resolved": "26%"}, "mean bond length": {"bar": "missed, with an error in a change of 2.7% among films, against a bar of 2% and 22% for predicting no change", "least_change_taken_as_resolved": "4%"}, "mean coordination number": {"bar": "missed, with an error in a change of 13% (15% among films), against a bar of 10% and 69% for predicting no change", "least_change_taken_as_resolved": "17%"}}}, "known_limit": "In the comparison with measurements, five of nine films with much La or Zr had a calculated κ of 1.6 to 1.8 times the measured one, though two of LaLuO₃ had a third too little. So a rise in κ that comes from adding either may not be real.", "atoms_in_the_cell": {"Hf": 18, "La": 12, "Mg": 7, "O": 61}, "density_g_per_cm3": 7.613, "youngs_modulus_gpa": 128.138, "mean_coordination": 6.432, "mean_bond_length_angstrom": 2.236, "formation_energy_ev_per_atom": -3.625, "static_dielectric_constant": 23.284, "refractive_index": 2.045, "tauc_gap_ev": 5.488, "bulk_modulus_gpa": 113.717, "shear_modulus_gpa": 48.826, "electronic_dielectric_constant": 4.066, "hse06_gap_between_levels_at_gamma_ev": 5.334, "failures": [], "structure_from_the_learned_potential": {"cubic_cell_side_angstrom": 10.981, "positions_angstrom": {"Hf": [[10.532, 10.145, 7.815], [6.007, 3.72, 0.088], [3.372, 6.578, 4.964], [10.687, 8.882, 4.862], [4.272, 1.003, 0.598], [5.76, 9.36, 3.365], [9.255, 8.512, 10.39], [6.378, 4.114, 6.117], [0.001, 2.234, 8.319], [1.553, 1.058, 5.737], [5.352, 8.841, 10.947], [4.939, 1.069, 5.959], [1.419, 3.57, 0.451], [6.173, 1.41, 8.783], [8.33, 6.461, 4.873], [10.336, 5.906, 1.814], [7.649, 0.562, 0.701], [0.973, 0.09, 10.53]], "La": [[4.923, 6.419, 8.204], [6.975, 9.258, 7.443], [1.351, 6.753, 10.044], [8.407, 0.635, 5.273], [2.398, 8.642, 2.105], [3.095, 3.599, 3.407], [10.789, 0.951, 2.61], [7.551, 3.355, 2.972], [2.913, 3.824, 7.463], [10.787, 4.064, 4.817], [3.097, 9.749, 8.174], [8.829, 5.555, 8.052]], "Mg": [[8.694, 8.872, 2.456], [9.178, 3.221, 10.788], [5.757, 6.235, 2.995], [4.165, 6.032, 0.881], [7.197, 6.441, 0.389], [2.641, 9.214, 5.235], [1.051, 6.825, 6.565]], "O": [[9.714, 7.58, 3.685], [6.0, 1.819, 1.447], [2.04, 5.122, 5.355], [3.376, 2.315, 5.506], [1.5, 0.478, 7.977], [4.746, 2.373, 10.073], [0.746, 7.218, 1.35], [7.436, 2.174, 10.18], [1.559, 7.656, 4.63], [3.68, 7.923, 6.492], [8.399, 4.448, 5.943], [6.335, 2.36, 4.94], [0.859, 8.865, 6.847], [1.131, 10.379, 4.491], [8.905, 7.246, 1.119], [10.165, 6.388, 6.053], [5.044, 8.586, 8.949], [5.399, 4.465, 1.849], [2.278, 6.046, 8.027], [2.954, 2.304, 1.402], [0.338, 1.826, 0.437], [9.293, 9.462, 6.206], [9.596, 3.494, 8.825], [6.998, 7.845, 3.782], [3.245, 10.854, 5.952], [6.011, 10.859, 10.412], [10.299, 0.647, 9.321], [0.962, 2.947, 6.666], [3.985, 8.566, 3.904], [4.519, 10.084, 1.593], [4.607, 5.227, 6.071], [9.201, 5.103, 3.321], [9.351, 2.305, 4.092], [9.598, 10.192, 3.673], [5.737, 7.442, 1.437], [10.481, 0.862, 6.55], [5.468, 5.541, 10.377], [7.479, 0.728, 7.425], [6.025, 10.517, 4.987], [7.133, 10.234, 2.186], [8.814, 1.964, 1.444], [1.498, 3.124, 9.359], [10.661, 4.69, 0.235], [3.761, 6.028, 3.077], [1.21, 2.154, 4.087], [1.099, 10.344, 1.369], [7.377, 7.106, 6.6], [7.226, 8.068, 10.228], [8.834, 9.482, 8.712], [6.663, 5.233, 4.34], [10.084, 6.931, 9.456], [9.177, 10.123, 0.651], [0.45, 9.272, 9.669], [7.819, 4.536, 0.521], [5.298, 2.609, 7.326], [6.605, 4.793, 8.002], [0.954, 4.349, 2.464], [2.663, 5.073, 0.114], [3.483, 7.874, 0.064], [2.992, 0.003, 10.325], [5.034, 0.028, 7.75]]}}, "structure_relaxed_by_dft": {"cubic_cell_side_angstrom": 10.954, "positions_angstrom": {"Hf": [[10.491, 10.11, 7.784], [6.005, 3.733, 0.069], [3.372, 6.569, 4.958], [10.668, 8.842, 4.845], [4.261, 1.014, 0.601], [5.755, 9.318, 3.32], [9.25, 8.498, 10.37], [6.361, 4.091, 6.112], [10.946, 2.229, 8.285], [1.559, 1.058, 5.712], [5.338, 8.832, 10.916], [4.943, 1.044, 5.941], [1.408, 3.559, 0.453], [6.14, 1.411, 8.763], [8.304, 6.442, 4.86], [10.319, 5.895, 1.842], [7.649, 0.564, 0.672], [0.971, 0.087, 10.496]], "La": [[4.92, 6.401, 8.192], [6.944, 9.225, 7.431], [1.344, 6.709, 10.039], [8.372, 0.616, 5.241], [2.393, 8.618, 2.109], [3.075, 3.609, 3.409], [10.769, 0.932, 2.596], [7.511, 3.342, 2.958], [2.916, 3.799, 7.457], [10.736, 4.037, 4.81], [3.066, 9.701, 8.15], [8.795, 5.544, 8.036]], "Mg": [[8.672, 8.835, 2.449], [9.169, 3.228, 10.769], [5.74, 6.216, 2.997], [4.157, 6.021, 0.889], [7.181, 6.446, 0.405], [2.637, 9.193, 5.22], [1.053, 6.785, 6.549]], "O": [[9.723, 7.531, 3.65], [6.0, 1.827, 1.432], [2.02, 5.124, 5.357], [3.373, 2.303, 5.473], [1.491, 0.49, 7.953], [4.727, 2.392, 10.047], [0.748, 7.209, 1.349], [7.426, 2.184, 10.139], [1.555, 7.639, 4.598], [3.664, 7.912, 6.482], [8.376, 4.436, 5.93], [6.311, 2.352, 4.918], [0.869, 8.842, 6.818], [1.129, 10.353, 4.472], [8.888, 7.237, 1.111], [10.128, 6.393, 6.039], [5.03, 8.568, 8.924], [5.394, 4.466, 1.847], [2.301, 6.034, 8.022], [2.939, 2.293, 1.418], [0.326, 1.825, 0.423], [9.26, 9.416, 6.193], [9.577, 3.503, 8.808], [7.025, 7.826, 3.777], [3.243, 10.824, 5.932], [5.998, 10.843, 10.377], [10.269, 0.638, 9.286], [0.959, 2.938, 6.645], [4.0, 8.515, 3.913], [4.508, 10.08, 1.609], [4.594, 5.205, 6.059], [9.141, 5.097, 3.322], [9.32, 2.293, 4.08], [9.57, 10.148, 3.659], [5.727, 7.47, 1.478], [10.447, 0.854, 6.525], [5.485, 5.581, 10.377], [7.431, 0.748, 7.379], [6.014, 10.478, 4.95], [7.123, 10.201, 2.143], [8.803, 1.957, 1.441], [1.49, 3.108, 9.341], [10.662, 4.717, 0.221], [3.741, 6.014, 3.066], [1.205, 2.151, 4.067], [1.116, 10.323, 1.363], [7.308, 7.057, 6.613], [7.208, 8.069, 10.212], [8.801, 9.473, 8.702], [6.63, 5.221, 4.347], [10.049, 6.911, 9.428], [9.198, 10.121, 0.645], [0.459, 9.24, 9.632], [7.817, 4.532, 0.535], [5.262, 2.599, 7.306], [6.581, 4.727, 8.02], [0.915, 4.363, 2.474], [2.684, 5.032, 0.121], [3.473, 7.853, 0.06], [2.996, 0.008, 10.299], [5.013, 0.018, 7.739]]}}, "run_times": ["melt and quench on the learned potential PET-MAD-S 1.6 (with VASP's single points, to correct its pressure), 6 runs (96 to 98 atoms): 4,701 to 8,147 s each on 4 vCPUs (AMD EPYC, Intel Xeon).", "r²SCAN+rVV10 relaxation in VASP, 6 runs (96 to 98 atoms): 479 to 1,864 s each on 16 vCPUs (AMD EPYC, Intel Xeon).", "r²SCAN response to a field in VASP, 4 runs (96 to 98 atoms): 1,719 to 2,747 s each on 16 vCPUs (AMD EPYC, Intel Xeon).", "r²SCAN+rVV10 force constants in VASP, 4 runs (96 to 98 atoms): 1,015 to 1,604 s each on 16 vCPUs (AMD EPYC).", "r²SCAN+rVV10 elastic constants in VASP, 5 runs (96 to 98 atoms): 1,230 to 3,089 s each on 16 vCPUs (AMD EPYC, Intel Xeon).", "HSE06 levels in VASP, 4 runs (96 to 98 atoms): 264 to 517 s each on 16 vCPUs (AMD EPYC, Intel Xeon).", "r²SCAN optical spectrum in VASP, 4 runs (96 to 98 atoms): 852 to 1,436 s each on 16 vCPUs (AMD EPYC, Intel Xeon).", "r²SCAN+rVV10 elastic constants in VASP, with no result: 1,651 s on 16 vCPUs (AMD EPYC)."]}